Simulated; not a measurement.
{"formula": "YInTe2", "space_group": "P2/m", "property": "band gap", "method": {"name": "HSE06, without phonons or spin–orbit coupling, but for the values that name the coupling", "program": "dft", "known_error": "In our tests on 150 semiconductors to which it gave 1 to 4 eV, HSE06 missed the measured gap by 0.3 eV on average, and was up to about 1 eV too narrow in ionic ones."}, "notes": ["The change that spin–orbit coupling makes to the gap is from HSE06 made self-consistent with it.", "In our tests on 16 gaps under 4 eV, HSE06 with the coupling was 0.2 eV narrower than measured on average, and it can be 1 eV narrower in an ionic crystal.", "Coordinates of k are in the reciprocal axes of the conventional cell."], "structure": {"cell": {"a": 7.596, "b": 4.357, "c": 8.617, "beta": 105.24}, "sites": [["Y", "1a", 0, 0, 0], ["Y", "1e", 0.5, 0.5, 0], ["In", "2m", 0.2173, 0, 0.5352], ["Te", "2m", 0.3959, 0, 0.2127], ["Te", "2n", 0.1027, 0.5, 0.7862]], "relaxed_in": "r²SCAN+rVV10", "starting_structure": "a calculated one from the Alexandria database"}, "values": {"band_gap_eV": 1.07, "gap_type": "indirect", "valence_top_at": "zone-boundary point k = (0, 0, 0.5)", "conduction_bottom_at": "Γ", "least_direct_gap_eV": 1.42, "least_direct_gap_at": "zone-boundary point k = (0, 0, 0.5)", "band_gap_with_spin_orbit_eV": 0.95, "least_direct_gap_with_spin_orbit_eV": 1.3}, "ground_state": {"method": "r²SCAN+rVV10", "program": "dft", "energy_above_hull_meV_per_atom": 51, "band_gap_eV": 0.81, "band_gap_with_spin_orbit_eV": 0.71, "magnetic_order": "none"}, "notes_on_the_results": {"notes": ["The remaining notes are on the crystal's structure and ground state.", "Another structure of this formula, one built by analogy with a form of TlYTe₂, in space group R-3m, lies 32 meV per atom below the crystal."]}, "run_times": {"this_property": ["HSE06 single point with band energies, 2 runs (8 atoms): 12 s (18 k-points, bands at 1 k-point) and 23 s (54 k-points, bands at 7 k-points) on 16 vCPUs (AMD EPYC).", "HSE06+SOC single point with band energies (8 atoms, 18 k-points, bands at 1 k-point): 59 s on 16 vCPUs (AMD EPYC).", "Together these used 25 vCPU-minutes."]}}